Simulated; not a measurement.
{"formula": "Na3PaCl7", "space_group": "Cm", "property": "orbital make-up of the electronic states", "method": {"name": "r²SCAN+rVV10, with Löwdin's projections of the states", "program": "our DFT code", "known_error": "In our tests on 61 crystals, our DFT code and VASP agreed within 0.05 eV on a centre and 1 point on a share nine times in ten, but another choice of orbitals often changes a share by 10 to 60% of itself, and typically moves a centre by 0.1 eV, or by 0.3 for an early metal's d and 0.7 for a metal's p."}, "notes": ["Our DFT code projects the states on free atoms' orbitals, made orthogonal by Löwdin's method, and our own script averages over energy, so counts and shares are approximate.", "A shell's centre is the mean energy of the middle 80% of its filled states, over all its element's atoms, and its marks are the means around their 10% and 90% points. Its count includes its share of the bonds, so a formally empty shell has one too.", "Energies are from the valence-band top, and states are counted down to −12 eV, or −17 for Pa 6d and Cl 3p. A shell may have gaps between its marks, so its centre is a mean and needn't be a level. Weight in a distant band can pull a mark far out, and the centre too.", "In reality the 5f states of Pa are much changed by spin–orbit coupling and by correlation, which are left out, so their figures are only a rough guide.", "The shares of the highest filled and the lowest empty state are means over any states that are degenerate with them. Those within 0.3 eV can differ, since a flatter band nearby can outweigh that state.", "The rest of the states lies in shells that aren't named, such as most elements' outer s, or in no orbital, as between the atoms. Most metals' empty p shells aren't projected on, so their neighbours' counts and shares take in part of that weight.", "The d shell of Pa is wide enough to take in part of the neighbours' states, so its weight in the filled states can be too high.", "The remaining notes are on the crystal's structure and ground state.", "Few compounds of Pa have been made, so a missing competing phase is likelier than usual.", "A partly filled 5f shell has several states in r²SCAN, and a calculation can end in one that is up to 0.1 eV per atom above the lowest, with another gap and another ranking of the magnetic orders.", "r²SCAN puts the filled 5f levels of protactinium too high and the empty ones too low, so the real gap may be much wider than r²SCAN's, as it was by 1.5 to 2 eV in our tests of three dioxides.", "With spin–orbit coupling a gap in r²SCAN+rVV10 is usually too narrow, so it needn't be nearer the real one than the gap without.", "r²SCAN+rVV10 can choose the wrong magnetic order, or give one to a crystal that really has none."], "caution": "The crystal's structure or ground state is in some doubt; see the notes after the results.", "values": {"filled_shells": {"Pa 6d": {"electrons_per_atom": 2.1, "centre_eV": null, "lower_mark_eV": null, "upper_mark_eV": -4.0}, "Pa 5f": {"electrons_per_atom": 1.8, "centre_eV": -1.55, "lower_mark_eV": -4.1, "upper_mark_eV": 0.0}, "Cl 3p": {"electrons_per_atom": 5.5, "centre_eV": -3.86, "lower_mark_eV": -5.1, "upper_mark_eV": -2.8}}, "shares_within_0.3_eV_of_the_valence_band_top_percent": {"Pa 5f": 96, "Cl 3p": 3, "the rest": 1}, "shares_within_0.3_eV_of_the_conduction_band_bottom_percent": {"Pa 5f": 89, "Cl 3p": 8, "Pa 6d": 1, "the rest": 2}, "shares_of_the_highest_filled_state_percent": {"Pa 5f": 96, "Cl 3p": 3, "the rest": 1}, "shares_of_the_lowest_empty_state_percent": {"Pa 5f": 91, "Cl 3p": 6, "Pa 6d": 1, "the rest": 2}, "other_spins_edge_below_the_valence_band_top_eV": 2.22, "other_spins_edge_above_the_conduction_band_bottom_eV": 0.45, "top_and_bottom_have_opposite_spins": false}, "structure": {"cell": {"a": 8.557, "b": 10.499, "c": 6.945, "beta": 114.64}, "sites": [["Na", "2a", 0, 0, 0], ["Na", "4b", 0.0669, 0.2537, 0.6012], ["Pa", "2a", 0.4966, 0, 0.0598], ["Cl", "2a", 0.1576, 0, 0.7309], ["Cl", "2a", 0.327, 0, 0.303], ["Cl", "2a", 0.6535, 0, 0.7997], ["Cl", "4b", 0.2287, 0.3414, 0.3448], ["Cl", "4b", 0.418, 0.2437, 0.8957]], "relaxed_in": "r²SCAN+rVV10", "starting_structure": "a calculated one from the Alexandria database"}, "ground_state": {"method": "r²SCAN+rVV10", "program": "our DFT code", "energy_above_hull_meV_per_atom": 36, "magnetic_order": "ferromagnetic", "kind_of_order_is_decided_in_this_method": false}, "notes_on_the_results": {"notes": ["Part of Pa 6d lies far down, among the s bands, which pull its lower mark down to −16.1 eV, and can pull its centre too, which comes out at −6.87 eV, so neither is given as a value.", "The remaining notes are on the crystal's structure and ground state.", "The crystal's relaxation moved far from the starting structure.", "The ground state's moments on protactinium are the spins alone, without the orbital moments that spin–orbit coupling brings. The real moments on protactinium, and their order, may be quite different, or they may vanish.", "The magnetic order is undecided, since the lowest states are too close to rank with confidence."]}, "run_times": {"this_property": ["Our DFT code, r²SCAN+rVV10 single point with density of states (11 atoms, 4×4×4 k-mesh, 9×9×9 k-mesh for the density of states, spin-polarised): 2.3 min on 16 vCPUs (Intel Xeon)."]}}